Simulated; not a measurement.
{"formula": "In2Si2O7", "space_group": "Fd-3m", "property": "surface energy and band edges", "of": {"face": "(3 3 1)", "terminations": ["O (out of 3 O), with O at 0.12 Å, 2 In (out of In3SiO2) at 0.39 Å and O at 0.66 Å beneath it as cut", "InSiO4 (out of In3SiO4), with 2 O (out of 3 O) at 0.46 Å and O at 0.93 Å beneath it as cut"]}, "method": {"name": "r²SCAN on a slab", "program": "dft"}, "notes": ["The cut isn't flat, but goes round some atoms.", "The cut breaks 12.4 In–O (2.04 to 2.37 Å) and 9.3 Si–O (1.80 Å) bonds per nm², for the two new faces together.", "The slab's two sides differ, so its energy and stress are their means, and any pair of numbers is in the order of the terminations.", "The slab is bare and stoichiometric. A learned potential (PET-OMat) chose its cut.", "The remaining notes are on the crystal's structure and ground state.", "A real form can lie above another if it is made at high pressure or temperature. DFT can also misrank two forms, as r²SCAN puts rutile above anatase, and hcp Co above bcc.", "The gap in r²SCAN is typically 20 to 30% too narrow, by our tests."], "caution": "Some of these results are doubtful; see the notes after them.", "values": {"mean_surface_energy_J_per_m2": null, "ionisation_energy_eV": null, "electron_affinity_eV": null}, "structure": {"origin_choice": 2, "cell": {"a": 9.432}, "sites": [["In", "16c", 0, 0, 0], ["Si", "16d", 0.5, 0.5, 0.5], ["O", "8a", 0.125, 0.125, 0.125], ["O", "48f", 0.4289, 0.125, 0.125]], "relaxed_in": "r²SCAN", "starting_structure": "a measured one from the Crystallography Open Database", "slab": {"atoms": 176, "thickness_A": 17.3, "surface_cell": {"a": 6.67, "b": 14.91, "gamma": 77.1}}}, "ground_state": {"method": "r²SCAN", "program": "dft", "energy_above_hull_meV_per_atom": 113, "magnetic_order": "none"}, "notes_on_the_results": {"notes": ["As cut, the slab has an electric field inside, from a polar cut or from charge that passes between its sides, and it wasn't relaxed. Another termination of this face needn't have one. Such a field tilts a slab's levels, and makes its energy depend on its thickness. So its figures are unreliable, and none is given as a value.", "The remaining notes are on the crystal's structure and ground state.", "The crystal lies 113 meV per atom above another structure of this formula, a measured one (COD 8101227) in space group C2/m."], "on_the_method": {"known_error": "None applies, since it gives no value."}}, "run_times": {"this_property": ["The learned potential PET-OMat, first guess at the structure, which DFT may not use (22 atoms): 13 s on 4 vCPUs (AMD EPYC).", "The learned potential PET-OMat, screening and relaxations of candidate slabs, 6 runs: from 93 s (at most 128 atoms, 1 face) to 4.5 min (at most 128 atoms, 6 faces) on 16 vCPUs (AMD EPYC), summing to 17 min.", "r²SCAN single point, 18 runs: from 9 s (22 atoms, 78 k-points) to 12 min (198 atoms, 36 k-points, cell with vacuum) on 16 vCPUs (AMD EPYC), summing to 50 min.", "r²SCAN single point, 5 runs: from 8 s (22 atoms, 81 k-points) to 50 s (66 atoms, 9 k-points, cell with vacuum) on 4 vCPUs (AMD EPYC), summing to 1.8 min.", "r²SCAN relaxation in a fixed cell, 2 runs (6 k-points, cell with vacuum): 47 s (88 atoms, 7 steps) and 2.0 min (132 atoms, 9 steps) on 16 vCPUs (AMD EPYC).", "r²SCAN single point with band energies (132 atoms, 9 k-points, bands at 14 k-points, cell with vacuum): 2.0 min on 16 vCPUs (AMD EPYC).", "r²SCAN single point with band energies, 2 runs (22 atoms, bands at 1 k-point): 5 s (3×3×3 k-mesh) and 7 s (4×4×4 k-mesh) on 4 vCPUs (AMD EPYC).", "HSE06 single point with band energies (22 atoms, 4×4×4 k-mesh, bands at 1 k-point): 25 s on 16 vCPUs (AMD EPYC).", "HSE06 single point (88 atoms, 4 k-points, cell with vacuum): 22 min on 16 vCPUs (AMD EPYC).", "Together these used 25 vCPU-hours.", "These runs were for 6 cuts of its faces together."]}}